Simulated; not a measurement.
{"material": "amorphous SiO₂/largely crystalline HfO₂ with an oxide layer of 50% In and 50% Zr", "family": "dipole layers between amorphous silica and largely crystalline hafnia", "design": {"dopant": "Zr", "codopant": "In", "share": 50}, "added_cations_1e14_per_cm2": {"In": 3.63, "Zr": 3.63}, "method": "Learned potentials made this structure. NEP89 quenched the two films, and PET-MAD relaxed them, and then, with every mass set to 25 u, melted the middle of the stack at 5000 K, held it at 3200 K for 4.5 ps, cooled it to 1400 K in 9 ps and then to 100 K, and relaxed it. r²SCAN at 500 eV (PAW, Γ point, dipole correction) then relaxed it for up to 12 steps, towards 0.12 eV/Å. Atoms tagged 0 stayed where the potentials put them, and those tagged 2 moved as one body. The undoped stacks' and crystalline oxides' values were calculated beforehand in the DFT code, with the same PAW files. A threshold shift is the vacuum step of a blank, which is the same stack with a layer of HfO₂, less this stack's.", "check_against_measurements": "This method missed its check: for six elements, differences between mean shifts were 0.32 V off, where 0.25 was allowed and predicting no change gives 0.44. That supports a large change's direction, and not its size. The other quantities are unchecked. No measured shift was compared for In. No measured shift was compared for Zr.", "limits": "There is no silicon channel, gate metal or fixed charge, and the layer was put at the interface by hand. The potentials have no explicit long-range electrostatics. PET-MAD's energies favour large dipoles more than r²SCAN's do, so it probably exaggerates differences between layers. The slab's free faces can set its gap. The melt's height is fixed by an assumed volume for each oxide, which the added thickness mostly repeats.", "note": "This is one small glass. Its step scatters from glass to glass by 0.6 to 1.2 V, depending on the layer, so only the mean of many is a prediction. A state's shares are as the DFT code divides it among the atoms, and another division would give other shares.", "zero_of_the_shifts": "The blank only adds HfO₂ to HfO₂, which should shift nothing, yet its vacuum step lies 0.26 ± 0.05 V from that of the stack with no layer, for an unknown cause. So the zero of these shifts is unsure by about that much, and those from the blank were mostly more negative than the measured ones. This layer's mean shift is negative from the blank and positive from the stack with no layer, so the calculation doesn't show which way it moves a threshold.", "threshold_shift_of_all_cells_V": {"mean": -0.121, "standard_error": 0.066, "cells": 128, "mean_from_the_stack_with_no_layer": 0.144}, "r2SCAN": {"vacuum_step_hafnia_less_silica_eV": -1.219, "slab_gap_eV": 3.224, "highest_filled_state_shares": {"O": 0.94, "Si": 0.0, "Hf": 0.05, "Zr": 0.0, "In": 0.0}, "lowest_empty_state_shares": {"O": 0.51, "Si": 0.03, "Hf": 0.02, "Zr": 0.09, "In": 0.35}, "threshold_shift_V": -0.642, "largest_force_left_eV_per_angstrom": 0.109, "dopants": {"In": {"effective_coordination_number": 4.46, "oxygen_bond_angstrom": 2.108, "share_of_its_oxygens_on_Si": 0.53, "share_of_its_oxygens_on_Hf": 0.32}, "Zr": {"effective_coordination_number": 5.46, "oxygen_bond_angstrom": 2.11, "share_of_its_oxygens_on_Si": 0.35, "share_of_its_oxygens_on_Hf": 0.47}}, "Si_O_Si_bridges": 41, "oxygens_on_one_Si": 14, "O_O_bonds": 0}, "structure_from_the_learned_potentials": {"cell_angstrom": [10.5, 10.5, 29.0], "elements": "O O O O Si O Si O O O O O Si O O Si Si Si O Si Si O O O Si O Si O O Si O O O Si O O O O O Si Si O O Si O O O O O Si Si O O O O O O Si Si O Si O O O Si Si O O Si O O Si O Hf Hf O O O O O O O O O O O O Hf O O Hf Hf O O O Hf Hf O O Hf O Hf Hf O Hf Hf Hf Hf O O Hf O Hf O O O O O O O O O O Hf O O O O Hf Hf Hf Hf O O O O Hf O Hf O O Hf O O O O O O O Zr O Zr O O Zr In O O In In Zr In O O O O", "tags": "0100111100100001010001101111000100100000111011001000101111110001101011012121122222111221122212221112111211211122221211112111212221121222222121111111111111111111111111", "positions_angstrom": [[7.958, 3.794, 7.637], [6.297, 8.803, 10.067], [5.118, 6.359, 5.337], [9.864, 5.05, 6.086], [2.946, 9.635, 9.569], [0.79, 2.769, 9.731], [3.069, 4.502, 11.082], [5.823, 9.954, 13.382], [9.252, 0.925, 7.788], [0.346, 1.408, 5.655], [0.276, 2.154, 14.227], [6.62, 9.999, 7.651], [1.799, 3.466, 8.599], [5.679, 4.941, 7.426], [5.818, 0.955, 5.478], [8.076, 7.082, 13.702], [1.825, 1.175, 6.333], [6.73, 7.495, 10.941], [1.164, 7.209, 6.544], [4.845, 2.131, 6.029], [5.746, 4.946, 5.793], [6.319, 3.703, 9.722], [0.681, 0.634, 16.316], [1.703, 10.051, 6.338], [0.955, 1.251, 10.323], [3.45, 7.411, 13.095], [8.428, 4.276, 13.019], [7.035, 4.127, 12.255], [5.318, 7.782, 7.666], [0.31, 5.913, 7.118], [3.46, 8.271, 5.992], [1.869, 4.227, 12.183], [8.858, 8.914, 8.817], [5.643, 9.071, 8.6], [3.241, 8.666, 10.828], [2.117, 8.838, 8.417], [7.311, 4.863, 5.328], [4.976, 3.59, 5.277], [1.847, 2.175, 7.621], [2.095, 8.552, 6.819], [9.234, 7.426, 9.397], [3.576, 9.55, 14.917], [8.557, 0.267, 16.242], [9.296, 1.217, 6.159], [8.965, 5.847, 12.904], [3.029, 3.891, 9.563], [4.357, 10.012, 8.918], [9.771, 6.56, 8.143], [7.136, 6.147, 14.616], [6.4, 3.652, 8.11], [5.002, 7.804, 6.066], [8.697, 2.614, 5.583], [10.348, 7.328, 10.574], [8.28, 0.032, 5.609], [7.892, 0.562, 10.151], [5.72, 1.895, 11.643], [2.794, 6.131, 10.894], [8.987, 0.022, 9.134], [5.227, 9.814, 14.851], [4.514, 4.177, 11.664], [6.719, 10.214, 6.014], [3.318, 1.574, 5.755], [5.481, 2.404, 7.539], [10.448, 0.128, 9.825], [10.012, 1.934, 12.793], [8.514, 4.124, 6.14], [2.395, 0.563, 10.074], [6.064, 8.851, 5.389], [5.914, 3.41, 11.276], [7.416, 7.842, 12.391], [1.253, 4.799, 7.85], [3.755, 7.316, 11.534], [6.248, 2.442, 21.9], [8.916, 9.438, 19.61], [7.713, 2.44, 23.292], [2.041, 5.658, 18.872], [10.183, 4.131, 20.018], [0.995, 5.942, 21.903], [0.995, 9.447, 21.899], [0.998, 2.445, 21.909], [8.971, 9.455, 21.702], [3.759, 7.696, 23.658], [8.72, 1.05, 13.069], [3.004, 0.362, 18.509], [7.442, 5.946, 17.474], [6.565, 4.188, 23.722], [3.722, 9.456, 21.703], [3.824, 2.395, 19.428], [5.324, 2.091, 17.945], [3.757, 4.194, 23.669], [5.135, 7.69, 22.193], [7.718, 5.939, 23.291], [10.244, 9.274, 18.055], [1.32, 7.695, 23.711], [8.973, 2.443, 21.71], [5.129, 0.692, 22.192], [7.189, 4.643, 15.979], [5.407, 0.778, 15.692], [10.048, 2.393, 18.013], [10.379, 0.695, 22.194], [2.927, 2.433, 14.742], [6.247, 7.695, 17.498], [4.138, 9.52, 19.511], [6.57, 7.69, 23.718], [3.899, 6.109, 19.489], [6.757, 0.795, 17.334], [7.718, 9.444, 23.288], [4.328, 2.628, 16.227], [7.834, 0.686, 19.09], [4.893, 0.779, 20.18], [2.467, 5.942, 23.288], [6.245, 9.442, 21.903], [2.466, 2.444, 23.297], [9.005, 4.194, 23.666], [10.133, 5.794, 18.068], [1.314, 0.692, 23.721], [4.7, 6.589, 17.733], [5.395, 4.09, 15.635], [8.501, 3.777, 14.584], [7.661, 4.129, 19.508], [9.004, 0.692, 23.667], [10.14, 7.659, 20.058], [4.582, 4.24, 19.963], [8.65, 5.864, 19.372], [6.562, 0.692, 23.717], [5.984, 8.653, 15.745], [3.756, 0.695, 23.665], [1.317, 4.196, 23.723], [10.382, 7.695, 22.19], [8.787, 2.553, 19.642], [0.928, 7.411, 18.441], [10.381, 4.192, 22.197], [2.843, 5.604, 15.389], [8.972, 5.945, 21.706], [9.01, 7.696, 23.659], [3.725, 5.94, 21.706], [2.466, 9.447, 23.287], [3.722, 2.447, 21.711], [5.13, 4.189, 22.197], [0.569, 3.848, 16.183], [6.246, 5.938, 21.906], [1.044, 4.005, 18.253], [5.048, 7.696, 20.107], [7.837, 6.753, 10.011], [1.062, 7.804, 16.444], [1.806, 2.537, 19.441], [10.184, 0.622, 20.098], [5.72, 9.609, 18.164], [0.748, 1.351, 11.933], [2.303, 7.484, 14.718], [7.713, 2.712, 16.795], [9.558, 2.157, 15.989], [3.052, 3.373, 17.531], [7.747, 7.872, 19.044], [10.107, 9.249, 15.819], [1.012, 0.725, 18.473], [8.934, 8.08, 14.635], [2.618, 8.126, 19.213], [2.031, 0.561, 14.625], [7.028, 0.408, 12.015], [1.729, 4.276, 14.58], [0.513, 5.954, 11.854], [0.973, 6.18, 13.837], [5.279, 6.828, 11.219], [0.972, 9.299, 14.316], [9.616, 3.457, 12.252]]}, "structure_after_r2SCAN": {"cell_angstrom": [10.5, 10.5, 29.0], "elements": "O O O O Si O Si O O O O O Si O O Si Si Si O Si Si O O O Si O Si O O Si O O O Si O O O O O Si Si O O Si O O O O O Si Si O O O O O O Si Si O Si O O O Si Si O O Si O O Si O Hf Hf O O O O O O O O O O O O Hf O O Hf Hf O O O Hf Hf O O Hf O Hf Hf O Hf Hf Hf Hf O O Hf O Hf O O O O O O O O O O Hf O O O O Hf Hf Hf Hf O O O O Hf O Hf O O Hf O O O O O O O Zr O Zr O O Zr In O O In In Zr In O O O O", "tags": "0100111100100001010001101111000100100000111011001000101111110001101011012121122222111221122212221112111211211122221211112111212221121222222121111111111111111111111111", "positions_angstrom": [[7.958, 3.794, 7.637], [6.334, 8.836, 10.037], [5.118, 6.359, 5.337], [9.864, 5.05, 6.086], [2.95, 9.634, 9.564], [0.783, 2.77, 9.707], [3.071, 4.542, 11.026], [5.792, 9.992, 13.176], [9.252, 0.925, 7.788], [0.346, 1.408, 5.655], [0.3, 2.498, 14.038], [6.62, 9.999, 7.651], [1.799, 3.466, 8.599], [5.679, 4.941, 7.426], [5.818, 0.955, 5.478], [8.137, 7.199, 13.581], [1.825, 1.175, 6.333], [6.766, 7.516, 10.875], [1.164, 7.209, 6.544], [4.845, 2.131, 6.029], [5.746, 4.946, 5.793], [6.289, 3.723, 9.709], [0.705, 0.85, 16.004], [1.703, 10.051, 6.338], [0.966, 1.253, 10.291], [3.63, 7.411, 13.038], [8.425, 4.422, 12.862], [7.007, 4.412, 12.14], [5.318, 7.782, 7.666], [0.31, 5.913, 7.118], [3.46, 8.271, 5.992], [1.828, 4.289, 12.072], [8.858, 8.914, 8.817], [5.643, 9.071, 8.6], [3.26, 8.683, 10.824], [2.117, 8.838, 8.417], [7.311, 4.863, 5.328], [4.976, 3.59, 5.277], [1.847, 2.175, 7.621], [2.095, 8.552, 6.819], [9.244, 7.444, 9.376], [3.582, 9.687, 14.734], [8.572, 0.463, 16.024], [9.296, 1.217, 6.159], [9.037, 5.964, 12.796], [3.046, 3.891, 9.529], [4.357, 10.012, 8.918], [9.771, 6.56, 8.143], [7.182, 6.283, 14.479], [6.4, 3.652, 8.11], [5.002, 7.804, 6.066], [8.697, 2.614, 5.583], [10.376, 7.434, 10.525], [8.28, 0.032, 5.609], [7.912, 0.604, 10.118], [5.857, 2.035, 11.772], [2.839, 6.17, 10.816], [8.998, 0.02, 9.121], [5.227, 9.933, 14.661], [4.484, 4.209, 11.659], [6.719, 10.214, 6.014], [3.318, 1.574, 5.755], [5.481, 2.404, 7.539], [10.461, 0.123, 9.815], [10.02, 2.108, 12.668], [8.514, 4.124, 6.14], [2.407, 0.571, 10.06], [6.064, 8.851, 5.389], [5.924, 3.522, 11.281], [7.457, 7.942, 12.288], [1.253, 4.799, 7.85], [3.83, 7.323, 11.47], [6.277, 2.697, 21.604], [8.95, 9.69, 19.335], [7.742, 2.694, 22.996], [2.064, 5.88, 18.591], [10.211, 4.367, 19.726], [1.024, 6.197, 21.607], [1.025, 9.702, 21.603], [1.027, 2.7, 21.613], [9.0, 9.71, 21.406], [3.788, 7.951, 23.362], [8.794, 1.16, 13.045], [3.042, 0.576, 18.181], [7.438, 6.137, 17.292], [6.594, 4.443, 23.426], [3.752, 9.711, 21.407], [3.86, 2.648, 19.141], [5.349, 2.303, 17.66], [3.787, 4.449, 23.373], [5.164, 7.945, 21.897], [7.747, 6.194, 22.995], [10.291, 9.516, 17.79], [1.35, 7.95, 23.416], [9.003, 2.698, 21.414], [5.158, 0.947, 21.896], [7.182, 4.79, 15.83], [5.433, 0.924, 15.435], [10.095, 2.593, 17.754], [10.408, 0.95, 21.898], [2.948, 2.593, 14.465], [6.261, 7.884, 17.325], [4.156, 9.766, 19.229], [6.6, 7.945, 23.422], [3.908, 6.356, 19.206], [6.779, 0.981, 17.091], [7.747, 9.699, 22.992], [4.345, 2.774, 15.948], [7.853, 0.914, 18.847], [4.906, 1.027, 19.887], [2.497, 6.197, 22.992], [6.274, 9.696, 21.607], [2.495, 2.698, 23.001], [9.034, 4.449, 23.37], [10.154, 6.049, 17.807], [1.343, 0.947, 23.425], [4.703, 6.774, 17.443], [5.415, 4.238, 15.377], [8.473, 3.898, 14.41], [7.688, 4.371, 19.285], [9.034, 0.947, 23.371], [10.182, 7.917, 19.789], [4.609, 4.488, 19.662], [8.682, 6.104, 19.123], [6.591, 0.947, 23.422], [6.023, 8.81, 15.557], [3.785, 0.95, 23.369], [1.346, 4.451, 23.427], [10.412, 7.95, 21.894], [8.799, 2.79, 19.35], [0.958, 7.635, 18.197], [10.411, 4.447, 21.902], [2.837, 5.803, 15.303], [9.001, 6.2, 21.41], [9.039, 7.951, 23.363], [3.754, 6.195, 21.41], [2.496, 9.702, 22.991], [3.752, 2.702, 21.415], [5.159, 4.444, 21.901], [0.537, 4.091, 15.976], [6.276, 6.193, 21.61], [1.068, 4.233, 17.996], [5.116, 7.935, 19.781], [7.864, 6.745, 9.967], [1.105, 8.042, 16.219], [1.852, 2.763, 19.174], [10.23, 0.862, 19.811], [5.748, 9.835, 17.916], [0.767, 1.412, 11.896], [2.379, 7.654, 14.568], [7.755, 2.91, 16.653], [9.571, 2.348, 15.755], [3.045, 3.546, 17.211], [7.801, 8.112, 18.798], [10.154, 9.458, 15.576], [1.053, 0.952, 18.173], [8.994, 8.214, 14.478], [2.659, 8.327, 18.979], [2.053, 0.733, 14.302], [7.103, 0.469, 11.979], [1.765, 4.463, 14.443], [0.545, 6.028, 11.734], [1.063, 6.352, 13.664], [5.329, 6.814, 11.092], [1.002, 9.467, 14.054], [9.526, 3.551, 12.017]]}, "run_times": ["melt and quench of 2 cells with the learned potential PET-MAD, 64 runs (166 atoms): 2,356 to 4,833 s each on 4 vCPUs (AMD EPYC, Intel Xeon).", "r²SCAN relaxation, 128 runs (166 atoms): 92 to 1,070 s each on 16 vCPUs (AMD EPYC, Intel Xeon).", "HSE06 single point, 4 runs (166 atoms): 469 to 972 s each on 16 vCPUs (AMD EPYC, Intel Xeon)."]}